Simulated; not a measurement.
{"step": "a step that breaks H237–H238 and forms Si182–H237 and O188–H238, which the search gave in place of Si–O + H₂ → Si–H + H–O", "site": "one of the stack's own Si–O bonds", "place": "1.4 Å into the amorphous Si₄O₅N₂ from interface 1, Si(001) under Si₄O₅N₂", "stack": "Si₄O₅N₂ on Si(001)", "model": "The clean cell has 236 atoms and is 11.5 × 11.5 Å in the plane. It repeats 18 Å of Si and 11 Å of amorphous Si₄O₅N₂, with no vacuum. In the plane the Si has r²SCAN's lattice constant (a = 5.444 Å). The film is one small, fully bonded network of about 2.4 g/cm³, which stands in for the glass. The channel's atoms with one, two and three bonds to O or N number 4, 4 and 1 at interface 1, and 4, 5 and 3 at interface 2. The cell is one of 48 networks that were annealed by switching bonds under a model of springs, with six H atoms on chosen sorts of site. The learned potential PET-MAD relaxed the lowest, and r²SCAN chose among eight for a low energy, a clean gap, a small field in the channel and a usual density. The cell was aged until 47 anneals and pushes with PET-MAD proposed nothing that r²SCAN put 0.01 eV lower. r²SCAN then relaxed its atoms and its period. A real interface has many local structures, and this is only one.", "method": "Plane-wave PAW DFT in our DFT code, with waves that fade out about a cutoff of 510 eV and end at 561, the one k-point (¼, ¼, ¼) and 0.01 eV of Gaussian smearing. A model of springs sketched routes for this step, with its possible partners and the sides from which they meet. PET-MAD and another learned potential followed those, and proposed 3 routes. The meta-GGA r²SCAN took a single point at each one's top, and relaxed the ends of each, with all atoms free in a fixed lattice. It ran a climbing-image nudged elastic band of five inner images on 1 of them. The screened hybrid HSE06 then relaxed that route's ends and band again. The values in the double range-separated hybrid HISS are single points on HSE06's structures. The values in r²SCAN+rVV10 and the GGA RPBE are single points on r²SCAN's structures. The periodic images of each stage's fitted dipole are removed by this study's own model of layered dielectrics. Every functional's start, top and end were solved with a search for lower electronic states. This is one step at one site of one model, and another mechanism can be lower. The energies have no vibrations, tunnelling or temperature.", "known_errors": "Against 10 measured activation energies of H₂'s reaction with dangling bonds and of the H's loss, with zero-point terms, HSE06 was 0.35 eV off on average (16% of their size). That missed our marks, but beat predicting no change between like cases. The others' mean misses were: HISS 0.36 eV (17%), r²SCAN 0.39 eV (18%). At the Si and Ge of a channel, its barriers counted from H₂ in the gas were on average 0.33 eV too low (21%), and its energies to free an H atom 0.48 eV too high (18%). Some of the measured barriers count from H₂ dissolved in the oxide, which could move that first error by 0.1 eV (6%) either way. Those are all in Si, SiGe, SiC or SiO₂, and no other material's, passivant's or step's energy was checked. In 162 cases drawn at random, a wider search from another seed found a top over 0.1 eV lower in r²SCAN for 11, by up to 1.05 eV (65% of its barrier). In 124 cases, VASP's r²SCAN barrier on the same structures differed by 0.01 eV on average (0.9%).", "notes": ["The path was begun for the named step, so a more direct one between these ends can be much lower.", "In HSE06 and r²SCAN the step between the relaxed ends differs from its name, as Si182–O188 is bonded at both ends.", "In r²SCAN another route's end, with the products placed otherwise, lies 0.18 eV under this one's, so the barrier from there is that much higher."], "conventions": "The reaction energy is the end's less the start's. Each is this route's own local minimum, with the reactants or the products side by side, and their lowest form can lie well under it. Atoms keep their numbers in the clean stack, but for added ones and the site's own H, which follow those, and z runs across the layers. Each near atom is given in one periodic image, so a bond may cross the cell's edge. An IAO charge is an atom's charge in our DFT code's intrinsic atomic orbitals.", "bonds_in_HSE06": {"broken": ["H237–H238"], "formed": ["Si182–H237", "O188–H238"]}, "barrier_eV": {"HSE06": 2.75, "HISS": 2.88, "r²SCAN": 2.78, "r²SCAN+rVV10": 2.78, "RPBE": 2.85}, "reverse_barrier_eV": {"HSE06": 1.2, "HISS": 1.35, "r²SCAN": 1.15, "r²SCAN+rVV10": 1.15, "RPBE": 0.98}, "reaction_energy_eV": {"HSE06": 1.55, "HISS": 1.53, "r²SCAN": 1.63, "r²SCAN+rVV10": 1.62, "RPBE": 1.87}, "eV over the neutral site alone and H₂ in the gas": {"start": {"HSE06": 0.01, "HISS": -0.01, "r²SCAN": -0.03, "r²SCAN+rVV10": -0.13, "RPBE": 0.12}, "top": {"HSE06": 2.75, "HISS": 2.88, "r²SCAN": 2.74, "r²SCAN+rVV10": 2.65, "RPBE": 2.97}, "end": {"HSE06": 1.55, "HISS": 1.52, "r²SCAN": 1.59, "r²SCAN+rVV10": 1.5, "RPBE": 1.98}}, "agreement_of_the_functionals": {"spread_of_the_barrier": "0.13 eV, or 5% of HSE06's barrier", "all_give_the_reaction_energy_one_sign": true}, "paths": {"HSE06": {"distance_along_it_angstrom": [0.0, 1.31, 2.31, 4.24, 5.9, 7.28, 8.83], "uncorrected_energy_eV": [0.0, 0.01, 0.04, 0.55, 2.75, 1.85, 1.55], "lengths_angstrom": {"Si182–O188": [1.61, 1.61, 1.61, 1.61, 1.84, 1.97, 1.94], "Si182–H237": [4.88, 4.06, 3.67, 2.7, 1.63, 1.48, 1.48], "O188–H238": [3.86, 3.69, 2.94, 2.27, 1.17, 0.97, 0.97], "H237–H238": [0.75, 0.74, 0.74, 0.74, 1.06, 2.31, 2.97]}}, "r²SCAN": {"distance_along_it_angstrom": [0.0, 1.13, 1.7, 3.01, 4.74, 6.2, 7.65], "uncorrected_energy_eV": [0.0, 0.03, 0.07, 0.48, 2.78, 1.87, 1.63], "lengths_angstrom": {"Si182–O188": [1.61, 1.61, 1.61, 1.62, 1.86, 1.96, 1.94], "Si182–H237": [4.66, 3.77, 3.37, 2.76, 1.63, 1.48, 1.48], "O188–H238": [3.18, 2.76, 2.66, 2.24, 1.17, 0.97, 0.98], "H237–H238": [0.74, 0.74, 0.74, 0.74, 1.07, 2.38, 2.97]}}}, "hydrogen's_vibrations_in_r²SCAN": {"moving_atoms_with_all_others_held": ["H237", "H238"], "harmonic_modes_per_cm": {"start": [104, 145, 182, 227, 251, 4392], "top": ["1004i", 504, 1203, 1369, 1842, 1964], "end": [576, 737, 1026, 1179, 2196, 3349], "H₂ in the gas": [4437]}, "zero_point_energy_to_add_eV": {"barrier": {"H": 0.098, "D": 0.069}, "top_over_H₂_in_the_gas": {"H": 0.15, "D": 0.11}, "reverse_barrier": {"H": -0.135, "D": -0.096}, "reaction_energy": {"H": 0.233, "D": 0.165}}}, "rates": {"about": "Estimates as (kT/h) exp(−barrier/kT), with any zero-point term above, and with no entropy or tunnelling. They are for atoms that already lie as at that end, so the supply of a reactant isn't in them. A barrier under 0.15 eV has none, nor has a path with no top between its ends, or an end that is held or that lies over a dip. The isotope ratio is from the harmonic partition functions of the modes above. An error of 0.1 eV is a factor of 18 at 125 °C, and of 6 at 400 °C.", "forward at 125 °C": {"log10_per_second": {"HSE06": -23.1, "HISS": -24.8, "r²SCAN": -23.5, "r²SCAN+rVV10": -23.5, "RPBE": -24.4}, "spread_in_decades": 1.7, "rate_over_that_with_D_for_every_moving_H": 1.3}, "forward at 400 °C": {"log10_per_second": {"HSE06": -8.2, "HISS": -9.1, "r²SCAN": -8.4, "r²SCAN+rVV10": -8.4, "RPBE": -8.9}, "spread_in_decades": 0.9, "rate_over_that_with_D_for_every_moving_H": 1.6}, "reverse at 125 °C": {"log10_per_second": {"HSE06": -0.6, "HISS": -2.5, "r²SCAN": 0.1, "r²SCAN+rVV10": 0.1, "RPBE": 2.2}, "spread_in_decades": 4.7, "rate_over_that_with_D_for_every_moving_H": 3.5}, "reverse at 400 °C": {"log10_per_second": {"HSE06": 5.2, "HISS": 4.1, "r²SCAN": 5.5, "r²SCAN+rVV10": 5.5, "RPBE": 6.8}, "spread_in_decades": 2.7, "rate_over_that_with_D_for_every_moving_H": 2.3}}, "electrons_in_HSE06": {"gap of Si, eV": 1.13, "start": {"iao_charges": {"H237": 0.0, "H238": 0.0, "Si182": 1.71, "O188": -0.92}}, "top": {"iao_charges": {"H237": -0.17, "H238": 0.29, "Si182": 1.58, "O188": -0.85}}, "end": {"iao_charges": {"H237": -0.19, "H238": 0.39, "Si182": 1.42, "O188": -0.78}}}, "ends_in_HSE06": {"start": [{"atom": "H237", "bonds_angstrom": {"H238": 0.745}}, {"atom": "H238", "bonds_angstrom": {"H237": 0.745}}, {"atom": "Si182", "bonds_angstrom": {"O188": 1.608, "O205": 1.623, "O199": 1.635, "N125": 1.778}, "bond_angles_degrees": [100.8, 101.3, 103.0, 106.8, 117.7, 128.5]}, {"atom": "O188", "bonds_angstrom": {"Si182": 1.608, "Si167": 1.635}, "bond_angles_degrees": [134.3]}], "end": [{"atom": "H237", "bonds_angstrom": {"Si182": 1.476}}, {"atom": "H238", "bonds_angstrom": {"O188": 0.973}}, {"atom": "Si182", "bonds_angstrom": {"H237": 1.476, "O205": 1.648, "O199": 1.677, "N125": 1.848, "O188": 1.94}}, {"atom": "O188", "bonds_angstrom": {"H238": 0.973, "Si167": 1.673, "Si182": 1.94}, "bond_angles_degrees": [112.8, 119.4, 123.4]}]}, "near_atoms_in_HSE06_angstrom": {"start": {"H238": [-2.6, 1.55, 1.49], "H237": [-2.4, 1.98, 2.07], "O188": [0.01, -0.73, -0.21], "Si182": [-0.49, -0.45, -1.71], "Si167": [-0.35, -1.86, 0.93], "O227": [1.25, 1.11, 1.91], "O199": [0.9, -0.29, -2.54], "O189": [0.59, -1.38, 2.15], "Si154": [1.86, -0.38, 1.97], "N140": [-2.03, -1.88, 1.03], "O205": [-1.35, 0.9, -1.97], "O202": [2.76, -0.57, 0.6], "N125": [-1.75, -1.7, -1.88], "N128": [1.1, 2.89, -0.17], "Si163": [-2.85, -1.72, -0.51], "O211": [0.17, -3.34, 0.52], "O213": [2.85, -1.93, -1.77], "Si157": [3.48, -1.73, -0.27], "N132": [-3.91, -0.53, 0.26], "H150": [-1.25, 3.82, 0.63], "Si115": [1.68, 0.81, -3.56], "Si147": [-3.51, -1.44, 1.77], "H146": [-0.31, 1.33, 4.05], "Si114": [-1.76, 1.4, -3.51], "O185": [3.23, -3.06, 0.6], "Si117": [2.29, -3.08, -2.83], "O187": [2.09, -4.36, -1.86], "O190": [-1.76, 4.39, 3.07], "O217": [-2.78, 2.98, 5.08]}, "top, those over 0.1 Å from the start": {"H238": [0.0, 0.0, 0.0], "H237": [-0.58, 0.8, -0.36], "O188": [0.28, -1.11, -0.25], "Si182": [-0.58, -0.24, -1.63], "Si167": [-0.28, -2.01, 1.01], "O199": [0.85, -0.07, -2.42], "O205": [-1.59, 0.89, -2.24], "N125": [-1.74, -1.62, -1.8], "O211": [0.2, -3.51, 0.7], "H150": [-1.25, 3.71, 0.57], "Si114": [-1.84, 1.44, -3.75], "O187": [2.01, -4.31, -1.81], "O190": [-1.79, 4.24, 3.09]}, "end, those over 0.1 Å from the start": {"H238": [1.2, -1.74, -0.91], "H237": [-0.76, 0.37, -0.17], "O188": [0.28, -1.61, -0.61], "Si182": [-0.62, -0.16, -1.54], "Si167": [-0.26, -2.08, 0.9], "O199": [0.86, 0.02, -2.31], "O189": [0.6, -1.3, 2.01], "N140": [-1.92, -1.84, 0.94], "O205": [-1.52, 1.06, -2.18], "N125": [-1.86, -1.48, -1.92], "O211": [0.27, -3.58, 0.93], "H150": [-1.26, 3.69, 0.55], "Si115": [1.63, 0.91, -3.48], "Si147": [-3.41, -1.47, 1.77], "H146": [-0.31, 1.23, 4.11], "Si114": [-1.82, 1.48, -3.71], "O187": [1.96, -4.29, -1.8], "O190": [-1.8, 4.13, 3.13], "O217": [-2.81, 2.9, 5.18]}}, "run_times": ["r²SCAN relaxation in our DFT code (236 atoms): 60 s on 16 vCPUs (AMD EPYC).", "r²SCAN single point with a search for lower states in our DFT code, 4 runs (236 to 238 atoms): 93 to 132 s each on 16 vCPUs (AMD EPYC, Intel Xeon).", "sketches of the reaction's routes from a model of springs: 5 s on 2 vCPUs (AMD EPYC).", "searches for saddles and their ends with a learned potential, and not DFT (238 atoms): 70 s on one shared H100.", "r²SCAN single point in our DFT code, 3 runs (238 atoms): 42 to 94 s each on 16 vCPUs (AMD EPYC, Intel Xeon).", "r²SCAN relaxation of a reaction's end in our DFT code, 6 runs (238 atoms): 73 to 265 s each on 16 vCPUs (AMD EPYC, Intel Xeon).", "search of the reaction's routes with the learned potential PET-MAD (238 atoms): 925 s on 16 vCPUs (AMD EPYC).", "r²SCAN elastic band in our DFT code (238 atoms): 4,076 s on 16 vCPUs (Intel Xeon).", "HSE06 relaxation in our DFT code (236 atoms): 245 s on 16 vCPUs (AMD EPYC).", "HSE06 single point with a search for lower states in our DFT code (236 atoms): 29 s on one H200.", "HSE06 relaxation of a reaction's end in our DFT code, 2 runs (238 atoms): 193 to 1,034 s each on 16 vCPUs (AMD EPYC, Intel Xeon).", "HSE06 elastic band in our DFT code (238 atoms): 156 s on one H100.", "HSE06 single point with a search for lower states in our DFT code, 3 runs (238 atoms): 29 to 33 s each on one H100.", "HISS single point with a search for lower states in our DFT code, 3 runs (238 atoms): 48 to 56 s each on one H100.", "HISS single point with a search for lower states in our DFT code (236 atoms): 48 s on one H200.", "RPBE single point with a search for lower states in our DFT code, 4 runs (236 to 238 atoms): 63 to 296 s each on 16 vCPUs (AMD EPYC, Intel Xeon).", "r²SCAN+rVV10 single point with a search for lower states in our DFT code, 4 runs (236 to 238 atoms): 88 to 316 s each on 16 vCPUs (AMD EPYC, Intel Xeon).", "r²SCAN displacements of hydrogen in our DFT code, 3 runs (238 atoms): 228 to 339 s each on 16 vCPUs (AMD EPYC, Intel Xeon)."]}